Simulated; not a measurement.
{"formula": "NiSbAsO6", "space_group": "P-31c", "property": "band gap", "method": {"name": "HSE06, without phonons or spin–orbit coupling, but for the values that name the coupling", "program": "dft", "known_error": "In our tests on 44 magnetic insulators of 3d metals, HSE06 missed the measured gap, mostly an edge of absorption, by 0.7 eV on average, and was usually too wide."}, "notes": ["HSE06's band edges were sought on its k-mesh, at points where the ground state's bands lie at or near their edges, and where its own levels pointed to a narrower gap. So a place that symmetry doesn't fix is usually taken from those bands, and is only rough.", "Excitations within a partly filled d shell can absorb light far below this gap.", "That is with the moments along c, and is only an estimate, since a magnet's band edges may be other states in the two methods.", "Coordinates of k are in the reciprocal axes of the conventional cell.", "The remaining notes are on the crystal's structure and ground state.", "r²SCAN+U can choose the wrong magnetic order, or give one to a crystal that really has none."], "structure": {"cell": {"a": 4.982, "c": 8.853}, "sites": [["Ni", "2b", 0, 0, 0], ["Sb", "2c", "1/3", "2/3", 0.25], ["As", "2d", "2/3", "1/3", 0.25], ["O", "12i", 0.0215, 0.3665, 0.6335]], "relaxed_in": "r²SCAN+U (U = 2.4 eV on Ni)", "starting_structure": "a calculated one from the Alexandria database"}, "values": {"band_gap_eV": 3.99, "gap_type": "indirect", "valence_top_at": "near k = (0.67, −0.33, 0.27)", "conduction_bottom_at": "Γ", "least_direct_gap_eV": 4.36, "least_direct_gap_at": "Γ", "band_gap_with_spin_orbit_eV": 3.99, "sizes_of_the_largest_moments_within_atomic_spheres_μB": {"Ni": 1.77}}, "ground_state": {"method": "r²SCAN+U", "program": "dft", "energy_above_hull_meV_per_atom": 63, "band_gap_eV": 2.83, "band_gap_with_spin_orbit_eV": 2.83, "magnetic_order": "antiferromagnetic"}, "notes_on_the_results": {"notes": ["Spin–orbit coupling doesn't change the gap in r²SCAN+U on this structure, and so is taken not to change HSE06's."]}, "run_times": {"this_property": ["HSE06 single point with band energies (18 atoms, 48 k-points, bands at 3 k-points, spin-polarised): 62 s on 16 vCPUs (AMD EPYC)."]}}